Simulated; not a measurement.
{"formula": "Sc4Rh2Cu3", "space_group": "C2/m", "property": "electric field gradients and quadrupole couplings", "method": {"name": "r²SCAN", "program": "dft", "known_error": "In our tests on 74 crystals, 83 quadrupole couplings of various elements lay typically 10% from the measured ones, and within 25% four times in five, though small ones can be far off."}, "notes": ["The gradients are for atoms at rest. Vzz is the tensor's principal value of largest size. A coupling is the size of eQVzz/h, for the isotope's tabulated quadrupole moment Q (Stone, IAEA, INDC(NDS)-0833, 2021). A site's number counts its element's sites in the structure's order."], "caution": "Some of these results are doubtful; see the notes after them.", "values": {"sites": {"Sc1": {"Vzz_1e21_V_per_m2": 2.5, "asymmetry": 0.07, "isotope": "45Sc", "quadrupole_coupling_size_MHz": 13.3, "highest_NQR_line_MHz": 2.85}, "Sc2": {"Vzz_1e21_V_per_m2": -0.99, "asymmetry": 0.45, "isotope": "45Sc", "quadrupole_coupling_size_MHz": 5.29, "highest_NQR_line_MHz": 1.11}, "Rh": {"Vzz_1e21_V_per_m2": -9.13, "asymmetry": 0.18}, "Cu1": {"Vzz_1e21_V_per_m2": -1.72, "asymmetry": 0.69, "Vzz_axis": "at 83° to its shortest bond (to Sc)", "isotope": "63Cu", "quadrupole_coupling_size_MHz": 9.14, "highest_NQR_line_MHz": 4.92}, "Cu2": {"Vzz_1e21_V_per_m2": -2.08, "asymmetry": 0.2, "Vzz_axis": "at 62° to its shortest bond (to Cu)", "isotope": "63Cu", "quadrupole_coupling_size_MHz": 11.1, "highest_NQR_line_MHz": 5.57}}}, "structure": {"cell": {"a": 7.931, "b": 4.294, "c": 8.623, "beta": 95.21}, "sites": [["Sc", "4i", 0.025, 0, 0.3302], ["Sc", "4i", 0.34, 0, 0.1128], ["Rh", "4i", 0.3153, 0, 0.7807], ["Cu", "2a", 0, 0, 0], ["Cu", "4i", 0.3406, 0, 0.4698]], "relaxed_in": "r²SCAN", "starting_structure": "a calculated one from the Alexandria database"}, "ground_state": {"method": "r²SCAN", "program": "dft", "energy_above_hull_meV_per_atom": 101, "magnetic_order": "none"}, "notes_on_the_results": {"notes": ["By Löwdin's projections, Cu1's d orbitals hold 9.70 electrons, and dxy + dx²−y² − (dxz + dyz)/2 − dz² is +0.01, with z along the axis of Vzz; Cu2's d orbitals hold 9.72 electrons, and dxy + dx²−y² − (dxz + dyz)/2 − dz² is −0.02, with z along the axis of Vzz. These counts move charge from anions to cations, so they compare only between sites with like neighbours, and to about 0.03 electron. A positive imbalance makes Vzz more positive, but uneven p orbitals, which aren't counted, often outweigh it.", "At Sc1, Sc2 and Rh, a coarser mesh of k-points may change the gradient by up to a quarter, or by 0.04 × 10²¹ V/m² where it is small."]}, "run_times": {"this_property": ["r²SCAN single point with electric field gradients, 2 runs (9 atoms): 27 s (1,296 k-points) and 52 s (2,888 k-points) on 16 vCPUs (Intel Xeon).", "r²SCAN single point (9 atoms, 648 k-points): 24 s on 16 vCPUs (Intel Xeon).", "Together these used 27 vCPU-minutes."]}}